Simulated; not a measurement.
{"material": "Ni5Sb2", "space_group": "C2/m (12)", "method": "Plane-wave PAW DFT in our DFT code, on a perfect, fully ordered crystal, which may really be disordered, or stable only at another pressure or temperature. The main method, r²SCAN, relaxed it at 0 K within its space group, and searched its primitive cell for a lower electronic or magnetic state. Its Fermi surface is in r²SCAN, PBEsol, LAK (the meta-GGA of Lebeda, Aschebrock and Kümmel), HSE06 and r²SCAN with spin–orbit coupling, all from that structure and any moments, with no further search. Spin–orbit coupling is left out unless it's named. The interpolated bands were cut into sheets at a row of energies, for a thermal mean at 295 K, and Chambers's formula was summed over the electrons' semiclassical orbits on them, without magnetic breakdown. Except in any section on phonons, the scattering isn't calculated. Every state is assumed to have either the same mean free path λ or the same relaxation time, whose size then cancels from the weak-field Hall coefficient. In r²SCAN, PBEsol, LAK, HSE06 and r²SCAN with spin–orbit coupling the sheets are the program's coarser ones, since the run with the usual ones failed. The Hall tensors for assumed scattering in r²SCAN, PBEsol, LAK, HSE06 and r²SCAN with spin–orbit coupling, at 295 K, and any bands' parts of them, come instead from further runs, in which our own code summed the weak-field limit of Chambers's formula over the sheets' triangles, with no orbits. Those sheets were cut at the usual accuracy, though in HSE06 and r²SCAN with spin–orbit coupling without the program's optional refinement.", "definitions": "The Hall tensor R is that of E = (R B) × J, and is negative for electrons. Its mean is a third of its trace. The Hall density is 1/|eR|, from that mean, and counts the carriers only for a single round pocket. ρλ is the resistivity times an equal path, and its mean is that of the mean conductivity. The Hall mobility is the size of the mean R over the mean resistivity, so in an anisotropic metal it mixes directions. It's left out where the anisotropy is extreme, or puts it above the mobility for every choice of axes. The ballistic conductance is per area of the named plane. x lies along a, y in the plane of a and b, and z at right angles to both.", "tests": "Our tests, as shares of a Hall tensor's largest component (or of 0.5e-10 m³/C, if that is more), for assumed scattering: in the main method, finer meshes and sheets moved about 4,000 metals' tensors at 0 K by a median 0.3%, about one in 100 by over 10%, and the worst by 56%. Our own sum over the triangles stands in for the orbits where the usual sheets failed, where ρλ differs over tenfold between directions, or where the tensors at 0 and 295 K lie very far apart. In PBEsol, VASP with BoltzTraP2 repeated 131 cells of up to 8 atoms within a median 2.5% for equal paths and 5% for equal times, though a tenth were over about 20% off, and the worst 73%. The finer settings moved the mean transverse magnetoresistance at 100 T nm by a median 0.3% of itself and up to 20%, where it's over 0.001%. HSE06's k-mesh is twice as coarse as the others', and neither it nor the phonons' meshes were tested.", "lab_check": "Our Hall coefficients missed their lab check, which was fixed beforehand for equal paths. In 15 nonmagnetic compounds at room temperature, two of them silicides and none an aluminide, the main method's differed from the measured ones by a median 59%, with one sign wrong, and 5 of 14 elements' signs were wrong too. For equal times the compounds' differed by 57%, with no sign wrong. With the phonons' own scattering they differed by 39%, with no sign wrong, in the 14 that gave a value. Most of the measurements are of films or were read off figures, and three doubtful ones were left out. Other studies of three of our worst misses, which we looked for only afterwards, differ from those used by up to tenfold and lie nearer to ours, so these figures may overstate our errors up to twofold.", "series": ["The Ni–Sb system: Hall coefficients"], "doubts": ["Some of these results are doubtful; see the notes after them."], "with_the_phonons'_scattering": "Its phonons weren't calculated, so its stability is unchecked too.", "Hall_coefficient_at_295_K_for_assumed_scattering_1e-10_m3_C": {"r²SCAN": {"equal_mean_free_paths": {"xx": 0.265, "xz": -0.436, "yy": -0.884, "zx": -0.538, "zz": 0.507, "mean": -0.037}, "equal_relaxation_times": {"xx": 0.808, "xz": -0.575, "yy": -0.771, "zx": -0.764, "zz": 1.3, "mean": 0.445}}, "PBEsol": {"equal_mean_free_paths": {"xx": 0.254, "xz": -0.461, "yy": -0.779, "zx": -0.578, "zz": 0.483, "mean": -0.014}, "equal_relaxation_times": {"xx": 0.833, "xz": -0.563, "yy": -0.73, "zx": -0.762, "zz": 1.24, "mean": 0.449}}, "LAK": {"equal_mean_free_paths": {"xx": 0.174, "xz": -0.417, "yy": -1.09, "zx": -0.501, "zz": 0.575, "mean": -0.113}, "equal_relaxation_times": {"xx": 0.762, "xz": -0.605, "yy": -0.834, "zx": -0.788, "zz": 1.37, "mean": 0.432}}, "HSE06": {"equal_mean_free_paths": {"xx": -0.09, "xz": -0.318, "yy": -0.91, "zx": -0.363, "zz": 0.993, "mean": -0.002}, "equal_relaxation_times": {"xx": 0.379, "xz": -0.493, "yy": -1.18, "zx": -0.632, "zz": 1.33, "mean": 0.176}}, "r²SCAN with spin–orbit coupling": {"equal_mean_free_paths": {"xx": 0.246, "xz": -0.52, "yy": -0.903, "zx": -0.642, "zz": 0.601, "mean": -0.018}, "equal_relaxation_times": {"xx": 0.841, "xz": -0.63, "yy": -0.82, "zx": -0.831, "zz": 1.38, "mean": 0.468}}}, "its_mean_for_equal_paths": {"sign": "It's within 0.05e-10 m³/C of zero in at least one method, so its sign is unsure.", "range_across_methods_1e-10_m3_C": 0.111, "equal_times_give_the_opposite_sign_in": ["LAK"]}, "by_band_in_r²SCAN_for_equal_paths": {"about": "The bands near the Fermi level, upwards in energy, but for those with next to no part. Two that a screw axis sticks together on a face of the zone count as one.", "bands": [{"percent_of_the_conductivity": 0.0, "part_of_the_mean_Hall_coefficient_1e-10_m3_C": 0.007}, {"percent_of_the_conductivity": 18.1, "part_of_the_mean_Hall_coefficient_1e-10_m3_C": 1.7}, {"percent_of_the_conductivity": 32.6, "part_of_the_mean_Hall_coefficient_1e-10_m3_C": 0.846}, {"percent_of_the_conductivity": 31.7, "part_of_the_mean_Hall_coefficient_1e-10_m3_C": -1.53}, {"percent_of_the_conductivity": 10.9, "part_of_the_mean_Hall_coefficient_1e-10_m3_C": -0.68}, {"percent_of_the_conductivity": 6.6, "part_of_the_mean_Hall_coefficient_1e-10_m3_C": -0.377}]}, "magnetoresistance": {"about": "The rise of the resistivity in a field, in % and to no finer than 0.001, for equal paths. It depends only on the field times the path. A mean is over fields and currents along x, y and z. These values have no lab check.", "transverse_mean": {"r²SCAN": {"100 T nm": 3.8, "1000 T nm": 74.0}, "PBEsol": {"100 T nm": 3.8, "1000 T nm": 73.0}, "LAK": {"100 T nm": 3.8, "1000 T nm": 74.0}, "HSE06": {"100 T nm": 3.9, "1000 T nm": 75.0}, "r²SCAN with spin–orbit coupling": {"100 T nm": 3.4, "1000 T nm": 71.0}}, "longitudinal_mean": {"r²SCAN": {"100 T nm": 2.2, "1000 T nm": 32.0}, "PBEsol": {"100 T nm": 2.2, "1000 T nm": 32.0}, "LAK": {"100 T nm": 2.2, "1000 T nm": 32.0}, "HSE06": {"100 T nm": 2.2, "1000 T nm": 33.0}, "r²SCAN with spin–orbit coupling": {"100 T nm": 1.9, "1000 T nm": 31.0}}, "in_r²SCAN_at_100_T_nm": {"field along x": {"current along x": 2.4, "current along y": 4.3, "current along z": 4.0}, "field along y": {"current along x": 3.6, "current along y": 2.0, "current along z": 3.2}, "field along z": {"current along x": 4.2, "current along y": 3.7, "current along z": 2.0}}}, "Fermi_surface": {"r²SCAN": {"rho_lambda_1e-16_ohm_m2": {"xx": 12.0, "xz": 0.527, "yy": 9.1, "zx": 0.527, "zz": 9.48, "mean": 10.0}, "mean_speed_1e5_m_s": 3.78, "ballistic_conductance_1e15_S_m2": {"(001)": 0.77, "(100)": 0.672, "(010)": 0.802, "(110)": 0.782, "(101)": 0.737, "(011)": 0.783, "(111)": 0.775}}, "PBEsol": {"rho_lambda_1e-16_ohm_m2": {"xx": 12.3, "xz": 0.611, "yy": 9.05, "zx": 0.611, "zz": 9.57, "mean": 10.1}, "mean_speed_1e5_m_s": 3.56, "ballistic_conductance_1e15_S_m2": {"(001)": 0.766, "(100)": 0.661, "(010)": 0.805, "(110)": 0.781, "(101)": 0.729, "(011)": 0.78, "(111)": 0.77}}, "LAK": {"rho_lambda_1e-16_ohm_m2": {"xx": 11.8, "xz": 0.466, "yy": 9.24, "zx": 0.466, "zz": 9.43, "mean": 10.0}, "mean_speed_1e5_m_s": 3.82, "ballistic_conductance_1e15_S_m2": {"(001)": 0.772, "(100)": 0.68, "(010)": 0.792, "(110)": 0.777, "(101)": 0.743, "(011)": 0.782, "(111)": 0.776}}, "HSE06": {"rho_lambda_1e-16_ohm_m2": {"xx": 11.4, "xz": 0.361, "yy": 9.12, "zx": 0.361, "zz": 9.09, "mean": 9.76}, "mean_speed_1e5_m_s": 5.7, "ballistic_conductance_1e15_S_m2": {"(001)": 0.798, "(100)": 0.701, "(010)": 0.808, "(110)": 0.793, "(101)": 0.773, "(011)": 0.8, "(111)": 0.795}}, "r²SCAN with spin–orbit coupling": {"rho_lambda_1e-16_ohm_m2": {"xx": 12.3, "xz": 0.622, "yy": 9.43, "zx": 0.622, "zz": 9.68, "mean": 10.3}, "mean_speed_1e5_m_s": 3.69, "ballistic_conductance_1e15_S_m2": {"(001)": 0.754, "(100)": 0.652, "(010)": 0.777, "(110)": 0.758, "(101)": 0.72, "(011)": 0.763, "(111)": 0.754}}}, "at_0_K": {"Hall_coefficient_1e-10_m3_C": {"r²SCAN": {"equal_mean_free_paths": {"xx": 0.417, "xz": -0.561, "yy": -0.558, "zx": -0.678, "zz": 0.742, "mean": 0.2}, "equal_relaxation_times": {"xx": 0.881, "xz": -0.618, "yy": -0.636, "zx": -0.797, "zz": 1.59, "mean": 0.61}}}, "largest_change_of_a_component_with_finer_meshes_and_sheets_in_r²SCAN": {"equal_mean_free_paths": {"1e-10_m3_C": 0.001, "percent_of_the_largest_component": 0.1}, "equal_relaxation_times": {"1e-10_m3_C": 0.003, "percent_of_the_largest_component": 0.2}}}, "copper_calculated_likewise": {"Hall_coefficient_at_295_K_1e-10_m3_C": {"with_the_phonons'_scattering": {"r²SCAN": -0.399, "PBEsol": -0.389, "RPBE": -0.477}, "equal_mean_free_paths": {"r²SCAN": -0.357, "PBEsol": -0.358, "LAK": -0.35, "HSE06": -0.375}, "equal_relaxation_times": {"r²SCAN": -0.452, "PBEsol": -0.453, "LAK": -0.444, "HSE06": -0.472}}, "transverse_magnetoresistance_at_100_T_nm_percent": {"r²SCAN": 0.027, "PBEsol": 0.027, "LAK": 0.027, "HSE06": 0.028}}, "structure_in_r²SCAN": {"conventional_cell": {"lengths_A": [12.8391, 5.3986, 6.0754], "angles_deg": [90.0, 117.89, 90.0]}, "primitive_vectors_A": [[6.4196, -2.6993, 0.0], [6.4196, 2.6993, 0.0], [-2.8419, 0.0, 5.3697]], "fractional_sites": [["Ni", 0.7508, 0.2492, 0.0], ["Ni", 0.2492, 0.7508, 0.0], ["Ni", 0.1038, 0.1038, 0.4036], ["Ni", 0.8962, 0.8962, 0.5964], ["Ni", 0.3735, 0.3735, 0.1518], ["Ni", 0.6265, 0.6265, 0.8482], ["Ni", 0.9809, 0.4792, 0.2563], ["Ni", 0.5208, 0.0191, 0.7437], ["Ni", 0.0191, 0.5208, 0.7437], ["Ni", 0.4792, 0.9809, 0.2563], ["Sb", 0.1259, 0.1259, 0.8484], ["Sb", 0.8741, 0.8741, 0.1516], ["Sb", 0.3955, 0.3955, 0.5989], ["Sb", 0.6045, 0.6045, 0.4011]]}, "notes_on_the_results": {"doubts": ["In HSE06 the program warned of a possible lower state, with a gap or unpaired spins, though true metals can get that warning too. None was searched for.", "The mean Hall coefficient's sign depends on the scattering: r²SCAN's for equal paths is the opposite of that for equal times, and so may be wrong.", "In r²SCAN its bands' parts of the mean Hall coefficient for equal paths nearly cancel, so unequal scattering could change even its sign."]}, "run_times": ["r²SCAN relaxation of the crystal, with a search for lower electronic states, in our DFT code (14 atoms): 391 s on 32 vCPUs (AMD EPYC).", "r²SCAN Fermi sheets at 295 K, with their orbits in a magnetic field, in our DFT code, in which at least one calculation stopped for want of memory: 194 s on 16 vCPUs (AMD EPYC).", "r²SCAN Fermi sheets at 295 K, with their orbits in a magnetic field, in our DFT code (14 atoms): 348 s on 16 vCPUs (Intel Xeon).", "r²SCAN Fermi sheets at 0 K, with their orbits in a magnetic field, in our DFT code, 2 runs (14 atoms): 184 to 386 s each on 16 vCPUs (AMD EPYC 9755, Intel Xeon).", "PBEsol Fermi sheets at 295 K, with their orbits in a magnetic field, in our DFT code, in which at least one calculation stopped for want of memory: 289 s on 16 vCPUs (AMD EPYC 9755).", "PBEsol Fermi sheets at 295 K, with their orbits in a magnetic field, in our DFT code (14 atoms): 262 s on 16 vCPUs (Intel Xeon).", "LAK Fermi sheets at 295 K, with their orbits in a magnetic field, in our DFT code, in which at least one calculation stopped for want of memory: 153 s on 16 vCPUs (AMD EPYC).", "LAK Fermi sheets at 295 K, with their orbits in a magnetic field, in our DFT code (14 atoms): 290 s on 16 vCPUs (AMD EPYC 9755).", "HSE06 Fermi sheets at 295 K, with their orbits in a magnetic field, in our DFT code, in which at least one calculation stopped for want of memory: 1,090 s on 16 vCPUs (Intel Xeon).", "HSE06 Fermi sheets at 295 K, with their orbits in a magnetic field, in our DFT code (14 atoms): 485 s on 16 vCPUs (AMD EPYC 9755).", "r²SCAN with spin–orbit coupling Fermi sheets at 295 K, with their orbits in a magnetic field, in our DFT code, in which at least one calculation stopped for want of memory: 1,008 s on 16 vCPUs (Intel Xeon).", "r²SCAN with spin–orbit coupling Fermi sheets at 295 K, with their orbits in a magnetic field, in our DFT code (14 atoms): 458 s on 16 vCPUs (AMD EPYC 9755).", "r²SCAN Fermi sheets at 295 K, for the sum over their triangles, in our DFT code (14 atoms): 1,980 s on 16 vCPUs (Intel Xeon 6975P-C).", "PBEsol Fermi sheets at 295 K, for the sum over their triangles, in our DFT code, 2 runs (14 atoms): 99 to 1,130 s each on 16 vCPUs (AMD EPYC).", "LAK Fermi sheets at 295 K, for the sum over their triangles, in our DFT code, 2 runs (14 atoms): 297 to 3,199 s each on 16 vCPUs (Intel Xeon).", "HSE06 Fermi sheets at 295 K, for the sum over their triangles, in our DFT code (14 atoms): 268 s on 16 vCPUs (AMD EPYC).", "r²SCAN with spin–orbit coupling Fermi sheets at 295 K, for the sum over their triangles, in our DFT code, in which at least one calculation stopped for want of memory: 355 s on 16 vCPUs (AMD EPYC).", "r²SCAN with spin–orbit coupling Fermi sheets at 295 K, for the sum over their triangles, in our DFT code (14 atoms): 222 s on 32 vCPUs (AMD EPYC)."]}